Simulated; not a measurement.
{"formula": "Mg2Hf2Rh3", "space_group": "R-3m", "property": "optical response and colour of a metal", "method": {"name": "r²SCAN", "program": "dft", "known_error": "In our tests on 21 metals, its reflectance near 633 nm missed the measured one by 4 percentage points in the median, but by 19 to 28 in copper, TiN and AuAl₂, and in an earlier test by 38 in VN."}, "notes": ["The spectrum is that of independent particles, without local fields or spin–orbit coupling. The free electrons' damping isn't calculated, but taken as 0.1 eV. The transitions between bands are smeared by 0.1 eV, and their lifetimes, which would smooth peaks and dips, are left out.", "A reflectance is a flat surface's at normal incidence, and the colour is that of its mirror reflection in daylight. They and ε are means over polarisations. The film is free-standing and has that mean ε, and the sunlight is AM1.5G. The sphere is far smaller than the wavelength, and a value for a range is a mean over photon energy. The dip is the lowest clear local minimum from 390 to 750 nm, and its place is only rough.", "The lowest plasmon is taken as the first energy at which ε₁ rises through zero with an ε₂ under 2, or under 5 if that zero is sharp. The strongest peak of energy loss can lie far higher. Over 8 eV ε₁ often grazes zero, so the plasmon can be many eV wide, and another zero could have counted. Its energy hasn't been tested against measurement."], "structure": {"cell": {"a": 4.528, "c": 21.406}, "sites": [["Mg", "6c", 0, 0, 0.1312], ["Hf", "6c", 0, 0, 0.3819], ["Rh", "3a", 0, 0, 0], ["Rh", "6c", 0, 0, 0.2584]], "relaxed_in": "r²SCAN", "starting_structure": "a calculated one from the Alexandria database"}, "values": {"unscreened_plasma_energy_of_free_electrons_eV": 4.22, "least_unscreened_plasma_energy_over_polarisations_eV": 3.19, "polarisation_of_plasmon_and_onset": "across c", "lowest_plasmon_eV": 13.15, "interband_onset_eV": null, "reflectance_percent": {"450 nm": 42, "550 nm": 53, "633 nm": 50, "650 nm": 49}, "permittivity_at_633_nm": {"ε1": 2.3, "ε2": 18}, "dip_in_reflectance": {"wavelength_nm": 650, "reflectance_percent": 49}, "interband_ε2": {"0.5 eV": 63, "0.75 eV": 42, "1 eV": 26, "1.25 eV": 20, "1.5 eV": 19, "2 eV": 19, "3 eV": 8.5, "5 eV": 11}, "colour_CIELAB": {"L*": 77, "a*": -3, "b*": 10, "C*": 10}, "sunlight_absorbed_by_an_opaque_piece_percent": 44, "daylight_through_a_10_nm_film_percent": 28, "width_of_hyperbolic_range_eV": 0.0, "absorption_of_a_small_sphere_in_water_um2_per_um3": {"400 to 700 nm": 20, "700 to 1350 nm": 6.9}, "mean_interband_ε2_from_800_to_2500_nm": 32}, "ground_state": {"method": "r²SCAN", "program": "dft", "energy_above_hull_meV_per_atom": 60, "magnetic_order": "none"}, "notes_on_the_results": {"notes": ["The free electrons' plasma energy is 4.22 eV (4.6 across c and 3.2 along c). The plasmon is given for light polarised across c, where the crystal conducts best. That polarisation's ε₁ first rises through zero at 1.89 eV, but with an ε₂ of 13 that is too damped to count as a plasmon. The lowest zero that is sharp, or has little loss, is the plasmon at 13.15 eV.", "Up to 8 eV, the mean ε₂ of the transitions between bands has a local peak of 14 at 4.5 eV. For light polarised across c, the ε₂ of the transitions between bands is already over 1 at 0.3 eV, the lowest energy that is looked at, so no onset is given. A clear window, in which it stays under 1 just above the plasmon, is looked for only where the plasmon lies under 5 eV.", "At 633 nm, depending on the polarisation, it reflects 46% across c and 56% along c, a contrast of 10 points.", "Between 0.5 and 5 eV, a small sphere of it in water absorbs with its most prominent peak at 3.03 eV, where its cross-section for each volume is 29 μm² per μm³ and ε is −1.6 + 7.9i for the polarisation that absorbs most. By 5 eV that cross-section has risen further, to 45. The sphere's plasmon needs ε₁ near −3.5 and a small ε₂.", "From 2.49 eV to 3.33 eV, ε₁ is negative for one polarisation and positive for another, and that is the widest of several such stretches. But to count as hyperbolic it has to be larger in size than ε₂ in both, and no such range is 0.05 eV wide. Within that stretch it comes nearest at 2.95 eV, where ε is 2.7 + 9.0i across c and −2.4 + 8.3i along c."]}, "run_times": {"this_property": ["r²SCAN single point with independent-particle optics (7 atoms, 500 k-points, 126 bands, k·p interpolation between the k-points): 73 s on 4 vCPUs (AMD EPYC)."]}}